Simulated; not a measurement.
{"formula": "K2SO4", "space_group": "Pnma", "property": "the elastic constants, and the bulk, shear and Young's moduli, in a hybrid", "method": {"name": "small strains in a hybrid, starting from the crystal as relaxed in r²SCAN0", "program": "dft", "run_in": "r²SCAN0", "as_run": ["The DFT code strained the relaxed crystal in r²SCAN0. Its stresses are corrected for a coarse k-mesh by runs of r²SCAN."], "in_general": "The crystal is strained slightly along each independent direction, in the hybrid that relaxed it and its own magnetic order. Each cell's atoms are relaxed on a coarse k-mesh, and r²SCAN's change of stress on a fine one corrects for that, except in a magnetic or correlated insulator, or where a strain nearly closes r²SCAN's gap. The moduli are Hill's means at 0 K. The DFT code relaxes the crystal and each strained cell's atoms, and gives the stresses. Our own scripts combine them and fit the constants."}, "notes": ["The DFT code strained the relaxed crystal in r²SCAN0. Its stresses are corrected for a coarse k-mesh by runs of r²SCAN."], "structure": {"cell": {"a": 7.42, "b": 5.723, "c": 10.002}, "sites": [["K", "4c", 0.0106, 0.25, 0.2023], ["K", "4c", 0.3286, 0.25, 0.9108], ["S", "4c", 0.2677, 0.25, 0.5799], ["O", "4c", 0.2015, 0.25, 0.4409], ["O", "4c", 0.4648, 0.25, 0.5827], ["O", "8d", 0.1989, 0.0403, 0.6479]], "relaxed_in": "r²SCAN0", "starting_structure": "a measured one from the Crystallography Open Database"}, "values": {"bulk_modulus_in_GPa": 35, "shear_modulus_in_GPa": 19, "Young's_modulus_in_GPa": 48}, "notes_on_the_results": {"notes": ["Elastic constants in GPa (atoms relaxed under strains of about 1%, x along a and y in the plane of a and b): C₁₁ = 64.8, C₁₂ = 23.8, C₁₃ = 22.2, C₂₂ = 57.5, C₂₃ = 20.3, C₃₃ = 62.0, C₄₄ = 13.6, C₅₅ = 21.5, C₆₆ = 20.9.", "A polycrystal, by Hill's mean: bulk modulus 35.2 GPa, shear modulus 18.8 GPa, Young's modulus 47.8 GPa, Poisson's ratio 0.27.", "Held at the hybrid's lattice and not its own, and with its atoms relaxed, r²SCAN gives a bulk modulus of 36.9 GPa and a shear modulus of 19.7 GPa."]}, "run_times": {"this_calculation": ["r²SCAN relaxation in a fixed cell for the elastic constants, 7 runs (28 atoms, 54 k-points): from 33 s (6 steps) to 84 s (5 steps) on 16 vCPUs, summing to 6.5 min.", "r²SCAN0 relaxation in a fixed cell for the elastic constants, 6 runs (28 atoms, 8 k-points): from 2.3 min (4 steps) to 7.6 min (5 steps) on 16 vCPUs, summing to 26 min.", "r²SCAN single point for the elastic constants, 6 runs (28 atoms, 8 k-points): 9 to 11 s each on 4 vCPUs (Intel Xeon), summing to 61 s.", "r²SCAN single point for the elastic constants, 6 runs (28 atoms, 54 k-points): 6 to 9 s each on 16 vCPUs, summing to 48 s.", "Together these used 8.9 vCPU-hours."]}}